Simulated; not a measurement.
{"formula": "Mg2ZrTaN4", "space_group": "P2/m", "property": "relaxed structure and formation energy", "method": {"name": "r²SCAN", "program": "dft", "known_error": "On compounds other than oxides and halides in our tests, it missed measured formation enthalpies by 0.06 eV per atom and volumes by 1.6% on average. Its competing phases and elements may have used any of our builds. Put on one zero, their energies agreed within 0.13 meV per atom in nine of ten, but about one magnetic run in fifty ended in another state."}, "notes": ["A learned potential took the relaxation's first steps, and DFT finished it. No distortion of lower symmetry was looked for, except any that an order of spins or orbitals brings, so the crystal may be unstable against one.", "The values with spin–orbit coupling rest on a further run, with no atom moved. All the others leave it out.", "The hull is built from a list of measured and predicted phases of these elements, in the same method. Most of those were relaxed by a learned potential and then loosely by DFT, which in a few left the potential's cell as it was.", "In our tests the cohesive energies of 22 transition metals missed by 0.4 eV per atom on average, and a compound carries its elements' errors in proportion.", "The states at the Fermi level are averaged over about 0.1 eV.", "A label such as Mg1 counts that element's sites, in the structure's order.", "The formation energy is relative to hcp Mg, ω-Zr (lower in r²SCAN than its usual form), bcc Ta and N₂ molecules.", "Our list of phases has no other structure of this formula, so none was compared."], "values": {"formation_energy_eV_per_atom": -1.425, "energy_above_hull_meV_per_atom": 68, "cohesive_energy_eV_per_atom": 5.95, "band_gap_eV": 0.0, "states_at_fermi_level_per_eV_per_atom": 0.2, "unenhanced_sommerfeld_coefficient_mJ_per_K2_per_mol_of_atoms": 0.48, "density_g_per_cm3": 7.19, "volume_Å3_per_atom": 10.88, "magnetic_order": "none", "formation_energy_with_spin_orbit_eV_per_atom": -1.423, "band_gap_with_spin_orbit_eV": 0.0, "states_at_fermi_level_with_spin_orbit_per_eV_per_atom": 0.21, "dimensions_of_bonding": 3, "is_polar": false, "nearest_neighbours_Å": {"Ta–N": 2.14, "Mg–N": 2.21, "Zr–N": 2.22}, "neighbours": {"Mg1": "6 N (4 at 2.26 and 2 at 2.29 Å) [MgN₆ octahedron]", "Mg2": "6 N (2 at 2.21 and 4 at 2.22 Å) [MgN₆ octahedron, angles 87 to 93°]", "Zr": "6 N at 2.22 Å, 2 Zr at 3.12 Å, 4 Ta at 3.13 Å and 6 Mg at 3.14 Å [ZrN₆ octahedron]", "Ta": "6 N (2 at 2.14 and 4 at 2.17 Å), 2 Ta at 3.12 Å, 4 Zr at 3.13 Å and 6 Mg at 3.14 Å [TaN₆ octahedron]", "N1": "1 Ta at 2.14 Å, 2 Zr at 2.22 Å and 3 Mg (2 at 2.22 and 1 at 2.29 Å)", "N2": "2 Ta at 2.17 Å, 3 Mg (1 at 2.21 and 2 at 2.26 Å) and 1 Zr at 2.22 Å"}, "shortest_distances_of_other_pairs_Å": {"Mg–Mg": 3.12}, "lowest_mixture_of_other_formulas": [{"formula": "Mg2TaN3", "space_group": "C2/m", "share_of_atoms": 0.583, "formation_energy_eV_per_atom": -1.323, "structure_is_by_analogy": true}, {"formula": "MgZr3N4", "space_group": "Pm-3m", "share_of_atoms": 0.333, "formation_energy_eV_per_atom": -1.813, "structure_is_from": "our own calculations"}, {"formula": "MgTa2N3", "space_group": "P6_3/mcm", "share_of_atoms": 0.083, "formation_energy_eV_per_atom": -1.404, "structure_is_from": "the Materials Project"}], "energy_above_that_mixture_meV_per_atom": 68}, "structure": {"cell": {"a": 5.428, "b": 3.123, "c": 5.437, "beta": 109.27}, "sites": [["Mg", "1a", 0, 0, 0], ["Mg", "1e", 0.5, 0.5, 0], ["Zr", "1f", 0, 0.5, 0.5], ["Ta", "1g", 0.5, 0, 0.5], ["N", "2m", 0.2578, 0, 0.7414], ["N", "2n", 0.2603, 0.5, 0.2591]], "relaxed_in": "r²SCAN", "before_relaxation": {"source": "a calculated one from the Alexandria database", "space_group": "P2/m", "cell": {"a": 5.458, "b": 3.145, "c": 5.481, "beta": 109.29}, "sites": [["Mg", "1a", 0, 0, 0], ["Mg", "1e", 0.5, 0.5, 0], ["Zr", "1f", 0, 0.5, 0.5], ["Ta", "1g", 0.5, 0, 0.5], ["N", "2m", 0.2582, 0, 0.7428], ["N", "2n", 0.262, 0.5, 0.259]]}}, "notes_on_the_results": {"notes": ["Through its 6 N, Mg1 shares edges with 6 Mg, 4 Zr and 2 Ta, and corners with 6 Ta. Through its 6 N, Mg2 shares edges with 6 Mg, 2 Zr and 4 Ta, and corners with 6 Zr. Through its 6 N, Zr shares edges with 6 Mg, 2 Zr and 4 Ta, and corners with 6 Mg. Through its 6 N, Ta shares edges with 6 Mg, 4 Zr and 2 Ta, and corners with 6 Mg.", "No lower state came from starting with parallel or opposed spins."]}, "run_times": {"relaxation_and_ground_state": ["The learned potential PET-MAD, first guess at the structure, which DFT may not use (8 atoms): 12 s on 4 vCPUs (Intel Xeon).", "r²SCAN single point, 7 runs (8 atoms): from 11 s (384 k-points, light settings) to 20 s (384 k-points, spin-polarised, light settings) on 4 vCPUs (Intel Xeon), summing to 1.7 min.", "r²SCAN single point, 6 runs: from 5 s (16 atoms, 192 k-points, spin-polarised, light settings) to 15 s (8 atoms, 960 k-points) on 16 vCPUs, summing to 51 s.", "r²SCAN relaxation, 2 runs (8 atoms): 6 s (960 k-points, 4 steps) and 12 s (420 k-points, 5 steps) on 16 vCPUs.", "r²SCAN single point with band energies (8 atoms, 490 k-points, bands at 690 k-points): 12 s on 16 vCPUs (Intel Xeon).", "r²SCAN single point with density of states (8 atoms, 250 k-points, 2,000-point k-mesh for the density of states): 4 s on 16 vCPUs (AMD EPYC).", "r²SCAN+SOC single point with density of states (8 atoms, 250 k-points, 2,000-point k-mesh for the density of states): 64 s on 16 vCPUs (Intel Xeon).", "Together these used 47 vCPU-minutes."]}}